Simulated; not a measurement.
{"formula": "CaAu2Ge2", "space_group": "I4/mmm", "property": "core-level binding energy in X-ray photoemission", "of": {"line": "Ca 2p3/2"}, "method": {"name": "HSE06 without the valence electrons' spin–orbit coupling, with a core electron lifted to the Fermi level on one atom in a supercell of 40 atoms, and the valence electrons relaxed (ΔSCF)", "program": "dft", "known_error": "In our tests without moments, this calculation in HSE06 missed 25 measured lines of B to Ti by 0.45 eV on average, mostly on the low side."}, "notes": ["The energies are the calculation's own, with no measured line to set their scale. In the supercell, the DFT code's search for a lower state of the electrons was off. Satellites, vibrations and surfaces are left out."], "values": {"binding_energy_from_the_fermi_level_eV": 345.66, "counted_from": "the Fermi level"}, "structure": {"cell": {"a": 4.456, "c": 10.295}, "sites": [["Ca", "2a", 0, 0, 0], ["Au", "4d", 0, 0.5, 0.25], ["Ge", "4e", 0, 0, 0.3818]], "relaxed_in": "r²SCAN", "starting_structure": "a measured one from the Crystallography Open Database"}, "ground_state": {"method": "r²SCAN", "program": "dft", "energy_above_hull_meV_per_atom": 40, "magnetic_order": "none"}, "notes_on_the_results": {"notes": ["The same calculation in plain r²SCAN gives 348.14 eV. Part of that difference is the core's own, and alike in all of the element's crystals.", "The energies include +0.10 eV, by which a finer search of the k-points moves their zero in the ground state's own functional."]}, "run_times": {"this_property": ["HSE06 single point (5 atoms, 256 k-points): 35 min on 16 vCPUs (Intel Xeon).", "HSE06 ΔSCF core-level binding energy from a ground state and a spin-polarised core-hole run (40 atoms, 32 k-points): 24 min on 32 vCPUs (AMD EPYC).", "r²SCAN single point (5 atoms, 256 k-points): 11 s on 4 vCPUs (Intel Xeon).", "r²SCAN ΔSCF core-level binding energy from a ground state and a spin-polarised core-hole run (40 atoms, 32 k-points): 84 s on 16 vCPUs (AMD EPYC).", "Together these used 22 vCPU-hours."]}}